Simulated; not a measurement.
{"material": "amorphous Hf₄₃Zr₃₉Ta₁₈ oxide", "family": "amorphous high-κ oxides", "design": {"base": "Hf", "second": "Ta", "second_percent": 18, "third": "Zr", "third_percent": 39, "fourth": null, "fourth_percent": 0, "nitrogen": 0}, "nominal_atomic_percent": {"Hf": 13.92, "O": 67.64, "Ta": 5.83, "Zr": 12.62}, "method": "One cell of this glass, which learned potentials quenched from the melt and DFT then relaxed. One cell's values scatter about the glass's. Springs kept the hot anions from pairing. So fast a quench leaves more disorder than a real glass has, and the composition may really crystallise or unmix. VASP then calculated the cells in r²SCAN+rVV10 at one k-point, without spin. A cell counts as relaxed if no force is over 0.15 eV/Å. A learned potential proposes how the ions follow a strain or a field, and directions in which it slides are pinned. That can leave one cell's modulus a fifth too high. The moduli are Voigt's averages, an upper bound. Neighbours are counted within 1.32 times the cation's usual distance to its three nearest anions, and their means are over the cations. The mean bond length averages each kind of bond's median. The formation energy is from the elements' crystals and molecules, whose runs had their own cutoff and k-meshes, with no correction. The electrons' responses are plain r²SCAN's. The spectrum is of independent electrons on a finer mesh, with the empty bands raised by HSE06's shift. Tauc's line is fitted where α is 30,000 to 200,000 per cm, and no gap is given where it ends well below the cells' lowest transitions. The index is at 633 nm, from ε∞ in a finite field, with that spectrum's dispersion.", "check_against_measurements": {"summary": "Against measurements on dense films and bulk glasses of oxides and oxynitrides, this method's mean error, and its root-mean-square error in a change, were: density 1% low and 5% (45 cases); Young's modulus 18% low and 21% (29 cases); index 1% high and 3% (34 cases); dielectric constant κ 3% low and 37% (76 cases); Tauc gap 13% low and 23% (31 cases, and 1 with no value). Over amorphous materials of all sorts, they were 1% high and 2% for 50 bond lengths, and 1% high and 13% for 53 coordination numbers. No formation energy or thermal conductivity was compared.", "properties": {"density": {"bar": "met", "least_change_taken_as_resolved": "12%"}, "Young's modulus": {"bar": "missed, with an error in a change of 21% (23% among films), against a bar of 11% and 64% for predicting no change", "least_change_taken_as_resolved": "26%"}, "refractive index": {"bar": "missed, with an error in a change of 4.1% among films, against a bar of 3.5% and 19% for predicting no change", "least_change_taken_as_resolved": "7%"}, "dielectric constant κ": {"bar": "missed, with an error in a change of 37% (45% among films), against a bar of 15% and 90% for predicting no change", "least_change_taken_as_resolved": "57%"}, "Tauc gap": {"bar": "missed, with an error in a change of 23%, against a bar of 9% and 39% for predicting no change", "least_change_taken_as_resolved": "26%"}, "mean bond length": {"bar": "missed, with an error in a change of 2.7% among films, against a bar of 2% and 22% for predicting no change", "least_change_taken_as_resolved": "4%"}, "mean coordination number": {"bar": "missed, with an error in a change of 13% (15% among films), against a bar of 10% and 69% for predicting no change", "least_change_taken_as_resolved": "17%"}}}, "known_limit": "In the comparison with measurements, five of nine films with much La or Zr had a calculated κ of 1.6 to 1.8 times the measured one, though two of LaLuO₃ had a third too little. So a rise in κ that comes from adding either may not be real.", "atoms_in_the_cell": {"Hf": 14, "O": 67, "Ta": 6, "Zr": 12}, "density_g_per_cm3": 7.556, "youngs_modulus_gpa": 135.152, "mean_coordination": 6.312, "mean_bond_length_angstrom": 2.088, "formation_energy_ev_per_atom": -3.559, "bulk_modulus_gpa": 117.787, "shear_modulus_gpa": 51.634, "failures": [], "structure_from_the_learned_potential": {"cubic_cell_side_angstrom": 10.832, "positions_angstrom": {"Hf": [[7.366, 6.831, 5.944], [6.195, 1.209, 0.341], [7.233, 1.423, 3.758], [1.579, 9.79, 1.706], [7.314, 7.264, 1.874], [8.618, 4.411, 3.463], [5.031, 9.538, 3.742], [5.533, 9.045, 7.607], [1.23, 4.679, 5.036], [8.548, 9.579, 0.074], [2.992, 6.721, 2.29], [9.181, 3.899, 6.432], [9.73, 4.549, 0.468], [0.912, 9.29, 9.32]], "O": [[1.784, 3.115, 8.978], [1.154, 3.015, 3.726], [3.309, 4.693, 5.699], [1.284, 4.975, 7.182], [6.074, 0.863, 2.304], [8.643, 8.444, 5.904], [4.708, 5.207, 3.653], [3.567, 9.887, 2.19], [9.932, 6.006, 9.785], [5.473, 8.455, 5.641], [7.605, 7.371, 3.896], [0.135, 2.709, 6.049], [3.146, 5.213, 9.172], [6.588, 1.759, 9.226], [4.395, 0.466, 0.039], [9.047, 0.642, 3.022], [8.384, 0.878, 0.182], [9.593, 3.223, 2.119], [9.732, 0.859, 8.279], [10.055, 3.568, 8.231], [1.358, 2.119, 1.108], [0.91, 4.757, 0.445], [10.073, 5.046, 4.815], [1.463, 7.882, 2.008], [2.845, 8.994, 6.124], [4.069, 7.364, 7.653], [4.535, 0.08, 7.419], [8.863, 2.651, 4.606], [5.743, 6.073, 9.538], [6.038, 2.057, 5.275], [0.144, 8.765, 7.201], [7.849, 7.597, 10.729], [5.544, 5.906, 6.155], [5.032, 3.334, 7.246], [3.719, 2.905, 2.543], [7.073, 10.458, 7.48], [4.664, 8.807, 9.451], [1.609, 10.813, 8.157], [2.559, 2.015, 6.7], [1.653, 6.856, 5.333], [1.623, 7.374, 9.272], [3.849, 7.783, 3.797], [3.957, 0.154, 4.726], [8.654, 8.931, 1.972], [7.505, 4.82, 5.184], [8.049, 4.292, 10.045], [5.766, 3.152, 0.537], [9.575, 9.151, 9.21], [1.8, 5.308, 3.151], [7.85, 2.637, 7.22], [2.39, 9.635, 10.707], [3.844, 7.478, 0.526], [3.435, 4.961, 1.196], [6.049, 5.814, 1.464], [6.688, 3.493, 3.144], [6.526, 9.96, 10.785], [0.666, 0.419, 2.796], [6.891, 10.277, 4.294], [10.734, 10.228, 0.375], [1.181, 10.771, 5.417], [8.798, 5.716, 1.912], [9.397, 0.022, 5.527], [5.756, 8.686, 1.986], [10.738, 8.8, 4.085], [7.053, 7.744, 7.872], [10.124, 2.656, 10.535], [8.508, 5.714, 7.301]], "Ta": [[0.998, 8.649, 5.579], [4.58, 9.494, 0.459], [4.091, 6.819, 9.527], [2.053, 3.567, 2.005], [2.939, 0.181, 6.269], [5.139, 4.22, 1.894]], "Zr": [[10.249, 1.336, 1.26], [8.57, 2.386, 9.224], [8.747, 9.343, 4.023], [3.827, 6.925, 5.669], [10.633, 1.321, 4.435], [3.132, 3.85, 7.619], [6.084, 1.57, 7.295], [0.661, 1.906, 7.915], [0.953, 5.413, 9.192], [5.478, 4.118, 5.137], [7.842, 6.205, 9.216], [9.009, 9.89, 7.313]]}}, "structure_relaxed_by_dft": {"cubic_cell_side_angstrom": 10.812, "positions_angstrom": {"Hf": [[7.347, 6.829, 5.928], [6.174, 1.199, 0.34], [7.225, 1.418, 3.759], [1.576, 9.773, 1.718], [7.29, 7.245, 1.865], [8.606, 4.403, 3.47], [5.028, 9.55, 3.713], [5.521, 9.034, 7.587], [1.241, 4.678, 5.015], [8.527, 9.556, 0.072], [3.03, 6.691, 2.285], [9.166, 3.901, 6.432], [9.696, 4.536, 0.474], [0.911, 9.258, 9.309]], "O": [[1.765, 3.131, 8.968], [1.145, 3.008, 3.718], [3.31, 4.661, 5.672], [1.285, 4.956, 7.149], [6.051, 0.841, 2.308], [8.666, 8.403, 5.889], [4.686, 5.244, 3.643], [3.56, 9.903, 2.184], [9.911, 5.989, 9.78], [5.486, 8.434, 5.626], [7.575, 7.36, 3.888], [0.119, 2.697, 6.052], [3.131, 5.195, 9.154], [6.575, 1.746, 9.211], [4.369, 0.485, 0.023], [9.034, 0.629, 3.022], [8.359, 0.871, 0.196], [9.576, 3.208, 2.125], [9.711, 0.848, 8.281], [10.046, 3.585, 8.236], [1.367, 2.089, 1.09], [0.903, 4.73, 0.467], [10.058, 5.032, 4.809], [1.502, 7.864, 2.03], [2.839, 8.983, 6.096], [4.055, 7.359, 7.62], [4.523, 0.076, 7.409], [8.836, 2.645, 4.602], [5.717, 6.068, 9.488], [6.035, 2.05, 5.266], [0.158, 8.733, 7.201], [7.819, 7.588, 10.708], [5.538, 5.891, 6.152], [5.038, 3.337, 7.23], [3.721, 2.902, 2.557], [7.056, 10.44, 7.45], [4.637, 8.796, 9.417], [1.612, 10.783, 8.152], [2.549, 2.02, 6.698], [1.666, 6.834, 5.318], [1.638, 7.346, 9.264], [3.844, 7.81, 3.781], [3.955, 0.177, 4.711], [8.622, 8.915, 1.966], [7.491, 4.816, 5.183], [8.028, 4.279, 10.039], [5.774, 3.149, 0.522], [9.557, 9.116, 9.193], [1.811, 5.295, 3.139], [7.851, 2.624, 7.212], [2.386, 9.612, 10.694], [3.846, 7.475, 0.526], [3.427, 4.931, 1.176], [5.998, 5.823, 1.458], [6.67, 3.495, 3.137], [6.505, 9.938, 10.74], [0.671, 0.429, 2.798], [6.893, 10.263, 4.299], [10.714, 10.195, 0.376], [1.171, 10.751, 5.427], [8.755, 5.698, 1.911], [9.374, 0.022, 5.526], [5.745, 8.683, 1.973], [10.736, 8.81, 4.05], [7.056, 7.752, 7.854], [10.107, 2.652, 10.52], [8.49, 5.707, 7.292]], "Ta": [[0.996, 8.626, 5.566], [4.557, 9.485, 0.448], [4.053, 6.817, 9.496], [2.041, 3.552, 1.993], [2.939, 0.192, 6.254], [5.132, 4.199, 1.888]], "Zr": [[10.226, 1.328, 1.262], [8.551, 2.384, 9.214], [8.735, 9.312, 4.012], [3.84, 6.92, 5.636], [10.61, 1.315, 4.436], [3.137, 3.85, 7.601], [6.077, 1.566, 7.28], [0.661, 1.895, 7.914], [0.939, 5.359, 9.167], [5.459, 4.115, 5.125], [7.815, 6.198, 9.197], [8.988, 9.86, 7.304]]}}, "run_times": ["melt and quench on the learned potential PET-MAD-S 1.6 (with VASP's single points, to correct its pressure), 6 runs (99 to 102 atoms): 4,532 to 11,235 s each on 4 vCPUs (AMD EPYC, Intel Xeon).", "r²SCAN+rVV10 relaxation in VASP, 6 runs (99 to 102 atoms): 273 to 504 s each on 16 vCPUs (AMD EPYC, Intel Xeon).", "r²SCAN response to a field in VASP, 4 runs (99 to 102 atoms): 836 to 2,728 s each on 16 vCPUs (AMD EPYC, Intel Xeon).", "r²SCAN+rVV10 force constants in VASP, 4 runs (99 to 102 atoms): 440 to 949 s each on 16 vCPUs (AMD EPYC, Intel Xeon).", "r²SCAN+rVV10 elastic constants in VASP, 6 runs (99 to 102 atoms): 639 to 2,697 s each on 16 vCPUs (AMD EPYC).", "HSE06 levels in VASP, 4 runs (99 to 102 atoms): 194 to 345 s each on 16 vCPUs (AMD EPYC, Intel Xeon).", "r²SCAN optical spectrum in VASP, 4 runs (99 to 102 atoms): 977 to 1,874 s each on 16 vCPUs (AMD EPYC)."]}